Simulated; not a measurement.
{"formula": "K3Sr2RuO6", "space_group": "C2/m", "property": "relaxed structure and formation energy", "method": {"name": "r²SCAN", "program": "dft", "known_error": "On oxides and halides in our tests, it missed measured formation enthalpies by 0.07 eV per atom and volumes by 1% on average. Its competing phases and elements may have used any of our builds. Put on one zero, their energies agreed within 0.13 meV per atom in nine of ten, but about one magnetic run in fifty ended in another state."}, "notes": ["A learned potential took the relaxation's first steps, and DFT finished it. No distortion of lower symmetry was looked for, except any that an order of spins or orbitals brings, so the crystal may be unstable against one.", "The hull is built from a list of measured and predicted phases of these elements, in the same method. Most of those were relaxed by a learned potential and then loosely by DFT, which in a few left the potential's cell as it was.", "In our tests the cohesive energies of 22 transition metals missed by 0.4 eV per atom on average, and a compound carries its elements' errors in proportion.", "A label such as K1 counts that element's sites, in the structure's order.", "The formation energy is relative to bcc K, fcc Sr (ferromagnetic in r²SCAN, unlike the real metal; the moments lower that metal by about 8 meV per Sr atom), hcp Ru and O₂ molecules.", "Our list of phases has no other structure of this formula, so none was compared.", "Its gap is called direct or indirect in the zone of the magnetic cell, which is twice as large as the crystal's primitive cell and folds its bands.", "The calculation leaves out spin–orbit coupling, which is strong on Ru, and can change or remove the moments, and with them the order and any gap.", "r²SCAN can choose the wrong magnetic order, or give one to a crystal that really has none."], "caution": "Some of these results are doubtful; see the notes after them.", "structure": {"cell": {"a": 6.044, "b": 10.469, "c": 6.413, "beta": 108.45}, "sites": [["K", "2a", 0, 0, 0], ["K", "4g", 0, 0.3376, 0], ["Sr", "4h", 0, 0.167, 0.5], ["Ru", "2d", 0, 0.5, 0.5], ["O", "4i", 0.2881, 0, 0.6866], ["O", "8j", 0.2001, 0.3629, 0.6887]], "relaxed_in": "r²SCAN", "before_relaxation": {"source": "a calculated one from the Alexandria database", "space_group": "C2/m", "cell": {"a": 6.111, "b": 10.591, "c": 6.495, "beta": 108.38}, "sites": [["K", "2a", 0, 0, 0], ["K", "4g", 0, 0.3391, 0], ["Sr", "4h", 0, 0.1671, 0.5], ["Ru", "2d", 0, 0.5, 0.5], ["O", "4i", 0.2858, 0, 0.6864], ["O", "8j", 0.2009, 0.3621, 0.6891]]}}, "values": {"formation_energy_eV_per_atom": -1.997, "energy_above_hull_meV_per_atom": 0, "cohesive_energy_eV_per_atom": 4.45, "band_gap_eV": 1.72, "gap_is_direct": true, "least_direct_gap_eV": 1.72, "density_g_per_cm3": 4.22, "volume_Å3_per_atom": 16.04, "magnetic_order": "antiferromagnetic", "kind_of_order_is_decided_in_this_method": true, "net_moment_μB_per_formula_unit": 0.0, "dimensions_of_bonding": 3, "is_polar": false, "nearest_neighbours_Å": {"Ru–O": 2.01, "Sr–O": 2.49, "K–O": 2.63}, "neighbours": {"K1": "6 O (4 at 2.65 and 2 at 3.05 Å)", "K2": "6 O (2 at 2.63, 2 at 2.65 and 2 at 3.06 Å)", "Sr": "6 O (4 at 2.49 and 2 at 2.50 Å)", "Ru": "6 O (2 at 2.01 and 4 at 2.02 Å) [RuO₆ octahedron]", "O1": "1 Ru at 2.01 Å, 2 Sr at 2.49 Å and 3 K (2 at 2.63 and 1 at 3.05 Å)", "O2": "1 Ru at 2.02 Å, 2 Sr at 2.49 and 2.50 Å and 3 K (2 at 2.65 and 1 at 3.06 Å)"}, "shortest_distances_of_other_pairs_Å": {"K–K": 3.4, "Sr–Sr": 3.49, "Sr–Ru": 3.49, "K–Ru": 3.63, "K–Sr": 3.64}, "lowest_mixture_of_other_formulas": [{"formula": "K3RuO4", "space_group": "P-1", "share_of_atoms": 0.667, "formation_energy_eV_per_atom": -1.488, "structure_is_by_analogy": true}, {"formula": "SrO", "space_group": "Fm-3m", "share_of_atoms": 0.333, "formation_energy_eV_per_atom": -2.976, "structure_is_from": "the Materials Project"}], "energy_above_that_mixture_meV_per_atom": -14}, "notes_on_the_results": {"notes": ["Through its 6 O, Sr shares edges with 3 Sr and 3 Ru. Through its 6 O, Ru shares edges with 6 Sr. That count leaves out K.", "The relaxed crystal is itself among the listed phases, one from Alexandria.", "Without a U, the gap in r²SCAN of a compound with moments on an open d shell can be several times too narrow."]}, "run_times": {"relaxation_and_ground_state": ["The learned potential PET-MAD, first guess at the structure, which DFT may not use (12 atoms): 12 s on 4 vCPUs (AMD EPYC).", "r²SCAN single point, 4 runs (12 atoms): from 8 s (60 k-points, light settings) to 13 s (4×4×4 k-mesh, spin-polarised, light settings) on 4 vCPUs, summing to 47 s.", "r²SCAN single point, 8 runs (spin-polarised): from 5 s (24 atoms, 32 k-points, light settings) to 39 s (24 atoms, 108 k-points) on 16 vCPUs, summing to 1.7 min.", "r²SCAN relaxation (12 atoms, 60 k-points, spin-polarised, 5 steps): 11 s on 16 vCPUs (Intel Xeon).", "r²SCAN single point with band energies, 3 runs (24 atoms, 108 k-points, spin-polarised): from 24 s (bands at 51 k-points) to 42 s (bands at 81 k-points) on 16 vCPUs, summing to 93 s.", "Together these used 59 vCPU-minutes."]}}